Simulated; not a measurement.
{"formula": "NiPdSb6", "space_group": "C2/m", "property": "plasma frequency and Fermi velocity", "method": {"name": "r²SCAN+rVV10", "program": "The DFT code and BoltzTraP2 26.3.1", "known_error": "In our tests on 28 metals, its plasma frequencies missed the measured ones by 13% in the median and were mostly too high, most of all in the magnets Fe and FeSn, at 1.7 and 2.6 times the measured."}, "notes": ["BoltzTraP2 interpolated the bands from 1062 irreducible k-points. The sums over the Fermi surface are at 300 K, without spin–orbit coupling. The plasma frequency is Drude's, unscreened. All electrons are taken to have one mean free path λ, which isn't calculated. Correlations that make electrons heavier are left out."], "structure": {"cell": {"a": 13.135, "b": 9.296, "c": 9.305, "beta": 134.85}, "sites": [["Ni", "4e", 0.25, 0.25, 0], ["Pd", "4f", 0.25, 0.25, 0.5], ["Sb", "4i", 0.1518, 0, 0.3044], ["Sb", "4i", 0.1601, 0, 0.9954], ["Sb", "8j", 0.0079, 0.3411, 0.6643], ["Sb", "8j", 0.1586, 0.3437, 0.1513]], "relaxed_in": "r²SCAN+rVV10", "starting_structure": "a calculated one from the Alexandria database"}, "values": {"plasma_frequency_eV": 3.66, "rms_fermi_velocity_1e5_m_per_s": 4.74, "resistivity_times_mean_free_path_1e-16_ohm_m2": 18.6, "lowest_plasma_frequency_eV": 3.57, "highest_plasma_frequency_eV": 3.78, "resistivity_times_mean_free_path_along_best_axis_1e-16_ohm_m2": 17.7, "resistivity_times_mean_free_path_along_worst_axis_1e-16_ohm_m2": 19.2}, "ground_state": {"method": "r²SCAN+rVV10", "program": "dft", "energy_above_hull_meV_per_atom": 30, "magnetic_order": "none"}, "notes_on_the_results": {"notes": ["The plasma frequency is 3.78 eV at 5° from a, 3.62 at 5° from the normal to the ab plane and 3.57 along b, with a root mean square of 3.66. On their own k-mesh, these sums have 0.57 states per eV and atom at the Fermi level.", "The resistivity times λ is 17.7 × 10⁻¹⁶ Ω m² at 7° from a, 19.1 at 7° from the normal to the ab plane and 19.2 along b, with a harmonic mean of 18.6."]}, "run_times": {"this_property": ["r²SCAN+rVV10 single point with band energies, 7 runs (16 atoms, 105 k-points): from 11 s (bands at 57 k-points) to 2.6 min (bands at 1,062 k-points) on 16 vCPUs, summing to 8.6 min.", "BoltzTraP2, band interpolation and Boltzmann transport, 4 runs (16 atoms, 6 bands): from 3 s (57 irreducible k-points) to 6 s (1,062 irreducible k-points) on 4 vCPUs (Intel Xeon), summing to 17 s.", "Together these used 2.3 vCPU-hours."]}}